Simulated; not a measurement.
{"formula": "Lu(SeO3)F", "space_group": "P2_1/m", "property": "point defect", "of": {"defect": "F vacancy"}, "method": {"name": "DD-RSH-CAM supercell at one k-point, with the atoms held where r²SCAN left them after a search in PBEsol, and corrected for its size", "program": "VASP 6.6.1, with our DFT code for the band gap and the permittivities, and pydefect 0.10.1 for the correction", "known_error": "Seven anion vacancies' levels were 0.2 eV from measured ones on average."}, "notes": ["Charges from +1 to −1 were calculated, in a supercell of 48 atoms whose images lie 9.5 Å apart. There, at one mean-value k-point, away from Γ, VASP relaxed seven defect structures with PBEsol, and then, with r²SCAN, the best at each charge that the defect held. A relaxation stops, often at its first step in the second functional, once it is predicted to gain under 4 meV more in the first or 8 meV in the second, and that gain is counted. One that runs out of steps may have up to 50 meV left. The size correction (after Kumagai and Oba) uses a static permittivity of 4.9 to 10.1 by axis.", "The remaining notes are on the crystal's structure and ground state.", "The gap in r²SCAN is typically 20 to 30% too narrow, by our tests."], "caution": "Some of these results are doubtful; see the notes after them.", "values": {"host_band_gap_eV": 7.49, "stable_charges": [1, 0, -1], "further_charges_may_be_stable": true, "transition_levels": [{"charges": "+1/0", "above_valence_band_eV": 5.39, "below_conduction_band_eV": 2.1}, {"charges": "0/-1", "above_valence_band_eV": 6.96, "below_conduction_band_eV": 0.52}]}, "structure": {"cell": {"a": 4.304, "b": 6.89, "c": 6.485, "beta": 95.08}, "sites": [["Lu", "2e", 0.0382, 0.25, 0.129], ["Se", "2e", 0.8181, 0.25, 0.6472], ["O", "2e", 0.0809, 0.25, 0.4732], ["O", "4f", 0.0499, 0.5725, 0.1796], ["F", "2e", 0.5372, 0.25, 0.1368]], "relaxed_in": "r²SCAN", "starting_structure": "a calculated one from the Materials Project"}, "ground_state": {"method": "r²SCAN", "program": "our DFT code", "energy_above_hull_meV_per_atom": 2, "magnetic_order": "none"}, "notes_on_the_results": {"notes": ["VASP then ran DD-RSH-CAM on three of the defect's structures and on the perfect cell, with the atoms held. Those are the states that were stable in r²SCAN or might become so, and the hybrid hasn't tested any other charge. The valence-band top is the perfect cell's highest level, moved by r²SCAN's step from its k-point to the true top, and the gap of 7.5 eV is DD-RSH-CAM's by our DFT code. DD-RSH-CAM's share of exact exchange falls from 100% at short range to 34% at long range, which is the inverse of the crystal's electronic permittivity, and is half way between at 0.4 Å.", "As the Fermi level rises through the gap, the defect's charge goes from +1 to 0, then −1. (+1/0) lies 5.39 eV above the valence-band top and 2.10 eV below the conduction-band bottom. (0/−1) lies 6.96 eV above the valence-band top and 0.52 eV below the conduction-band bottom.", "Counting from the valence-band top, the study from r²SCAN's energies, in HSE06's gap of 5.4 eV, has (+1/0) at 3.99 eV; (0/−1) at 5.14 eV. That puts (+1/0) 1.42 eV and (0/−1) 0.27 eV below HSE06's conduction-band bottom. Not all of that study's levels are settled.", "At a charge of +1, its 2 nearest Lu (at first 2.15 Å away) move about 0.15 Å outwards. At a charge of 0, with one unpaired electron and 70% of the atoms' spin on two Lu, its 2 nearest Lu (at first 2.15 Å away) move about 0.05 Å inwards. At a charge of −1, its 2 nearest Lu (at first 2.15 Å away) move about 0.15 Å inwards.", "The study in r²SCAN has these doubts, which the hybrid hasn't tested. With the Fermi level at the conduction-band bottom, O on F's site and a distant vacancy of O together cost 5.6 eV less, so there this vacancy may turn into such a pair.", "In the study in r²SCAN, the last electron at a charge of −1 is bound hardly more deeply, if at all, than one that traps itself in the perfect crystal, which gains 1.26 eV with its self-interaction avoided. So it may belong or pass to the host, and that charge may not be stable. In our tests on nine oxides of Zn, Cd or main-group metals, DD-RSH-CAM's gap was always wider than the measured one, by 0.7 eV on average. So this gap may be too wide, and levels may lie nearer one edge or both than is given.", "Another form of this crystal is 1 meV per atom lower, so this one may be unstable to a distortion that this supercell can't hold."]}, "run_times": {"this_property": ["Our DFT code, r²SCAN DFPT permittivity and Born charges with their ground state (12 atoms, 48 k-points, further k-points of its own for the field's response): 8 s on 16 vCPUs (AMD EPYC).", "Our DFT code, RPA@r²SCAN dielectric matrix at one q-point with its ground state (12 atoms, 4 k-points, 799 empty bands, 150 eV screening cutoff): 28 s on 16 vCPUs (Intel Xeon).", "Our DFT code, DD-RSH-CAM single point (12 atoms, 36 k-points): 79 s on 16 vCPUs (Intel Xeon).", "Our DFT code, DD-RSH-CAM's screened stand-in single point with band energies (12 atoms, 36 k-points, bands at 2 k-points): 88 s on 16 vCPUs (Intel Xeon).", "Our DFT code, r²SCAN single point (12 atoms, 48 k-points): 7 s on 4 vCPUs (AMD EPYC).", "Our DFT code, HSE06 single point with band energies (12 atoms, 36 k-points, bands at 2 k-points): 46 s on 16 vCPUs (Intel Xeon).", "Our DFT code, r²SCAN single point with band energies (12 atoms, 112 k-points, bands at 4 k-points): 7 s on 4 vCPUs (AMD EPYC).", "Our DFT code, r²SCAN DFPT Γ-point phonons, permittivity and Born charges with their ground state (12 atoms, 48 k-points, further k-points of its own for the field's response): 30 s on 16 vCPUs (AMD EPYC).", "pydefect, finite-size charge corrections, 8 runs: 2 to 3 s each on 4 vCPUs (AMD EPYC), summing to 18 s.", "Its runs, timed or not, include those on the perfect crystal, and the semilocal search for the defect's structures."]}}